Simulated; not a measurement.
{"formula": "V3CP", "space_group": "Pnma", "property": "optical response and colour of a metal", "method": {"name": "r²SCAN", "program": "dft", "known_error": "In our tests on 21 metals, its reflectance near 633 nm missed the measured one by 4 percentage points in the median, but by 19 to 28 in copper, TiN and AuAl₂, and in an earlier test by 38 in VN."}, "notes": ["The spectrum is that of independent particles, without local fields or spin–orbit coupling. The free electrons' damping isn't calculated, but taken as 0.1 eV. The transitions between bands are smeared by 0.1 eV, and their lifetimes, which would smooth peaks and dips, are left out.", "A reflectance is a flat surface's at normal incidence, and the colour is that of its mirror reflection in daylight. They and ε are means over polarisations. The film is free-standing and has that mean ε, and the sunlight is AM1.5G. The sphere is far smaller than the wavelength, and a value for a range is a mean over photon energy.", "The lowest plasmon is taken as the first energy at which ε₁ rises through zero with an ε₂ under 2, or under 5 if that zero is sharp. The strongest peak of energy loss can lie far higher. Over 8 eV ε₁ often grazes zero, so the plasmon can be many eV wide, and another zero could have counted. Its energy hasn't been tested against measurement."], "values": {"unscreened_plasma_energy_of_free_electrons_eV": 2.74, "least_unscreened_plasma_energy_over_polarisations_eV": 2.62, "polarisation_of_plasmon_and_onset": "along a", "lowest_plasmon_eV": 21.9, "interband_onset_eV": null, "reflectance_percent": {"450 nm": 55, "550 nm": 57, "633 nm": 57, "650 nm": 57}, "permittivity_at_633_nm": {"ε1": -0.77, "ε2": 23}, "interband_ε2": {"0.5 eV": 99, "0.75 eV": 63, "1 eV": 52, "1.25 eV": 39, "1.5 eV": 31, "2 eV": 23, "3 eV": 14, "5 eV": 11}, "plasmonic_quality_−ε1/ε2_at_633_nm": 0.03, "colour_CIELAB": {"L*": 80, "a*": -1, "b*": 1, "C*": 2}, "sunlight_absorbed_by_an_opaque_piece_percent": 39, "daylight_through_a_10_nm_film_percent": 19, "width_of_hyperbolic_range_eV": 0.0, "absorption_of_a_small_sphere_in_water_um2_per_um3": {"400 to 700 nm": 14, "700 to 1350 nm": 4.1}, "mean_interband_ε2_from_800_to_2500_nm": 54}, "structure": {"cell": {"a": 6.582, "b": 3.07, "c": 10.947}, "sites": [["V", "4c", 0.0235, 0.25, 0.1067], ["V", "4c", 0.1603, 0.25, 0.5144], ["V", "4c", 0.3014, 0.25, 0.7888], ["C", "4c", 0.1594, 0.25, 0.9449], ["P", "4c", 0.4164, 0.25, 0.1764]], "relaxed_in": "r²SCAN", "starting_structure": "a calculated one from the Alexandria database"}, "ground_state": {"method": "r²SCAN", "program": "dft", "energy_above_hull_meV_per_atom": 15, "magnetic_order": "none"}, "notes_on_the_results": {"notes": ["The free electrons' plasma energy is 2.74 eV (2.9 along a, 2.6 along b and 2.6 along c). The plasmon is given for light polarised along a, where the crystal conducts best. That polarisation's ε₁ first rises through zero at 3.79 eV, but with an ε₂ of 8.8 that is too damped to count as a plasmon. The lowest zero that is sharp, or has little loss, is the plasmon at 21.90 eV.", "For light polarised along a, the ε₂ of the transitions between bands is already over 1 at 0.3 eV, the lowest energy that is looked at, so no onset is given. A clear window, in which it stays under 1 just above the plasmon, is looked for only where the plasmon lies under 5 eV.", "At 633 nm, by axis, ε is −2.9 + 25i along a, −1.8 + 24i along b and 2.4 + 21i along c. Depending on the polarisation, it reflects 59% along a, 58% along b and 53% along c, a contrast of 6 points.", "The absorption of a small sphere of it in water has no strong, clear peak between 0.5 and 5 eV, but rises to 39 μm² per μm³ by 5 eV. The sphere's plasmon needs ε₁ near −3.5 and a small ε₂.", "From 0.44 eV to 1.06 eV, ε₁ is negative for one polarisation and positive for another, and that is the widest of several such stretches. But to count as hyperbolic it has to be larger in size than ε₂ in both, and no such range is 0.05 eV wide. Within that stretch it comes nearest at 0.84 eV, where ε is −13 + 58i along a, −7.4 + 55i along b and 7.3 + 59i along c."]}, "run_times": {"this_property": ["r²SCAN single point with independent-particle optics (20 atoms, 264 k-points, 132-point k-mesh for the optics, 233 bands, k·p interpolation between the k-points): 40 s on 16 vCPUs (AMD EPYC)."]}}